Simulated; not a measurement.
{"formula": "C2H6OSe", "space_group": "P-1", "property": "refractive index and optical absorption", "method": {"name": "r²SCAN+rVV10 by independent particles, moved to HSE06's gap, without excitons, local fields, phonons or spin–orbit coupling", "program": "dft", "known_error": "In our tests on three crystals of molecules or rare-gas atoms the refractive index was 6 to 9% too high, partly because their relaxed cells are denser than the measured ones."}, "notes": ["Local fields, which are strong in a molecule or a molecular ion, would lower the index most along its bonds, and can halve the birefringence, though they hardly changed a carbonate's.", "The onsets rest on HSE06's gap, which is too narrow in such crystals, and leave out excitons, which lower a real edge and so take back much of that error, or reverse it. In our two tests, that gap lay 0.3 and 0.4 eV above the measured edge of absorption.", "Coordinates of k are in the reciprocal axes of the conventional cell.", "The remaining notes are on the crystal's structure and ground state.", "In a crystal of molecules, the gap in r²SCAN+rVV10 was typically 35 to 45% narrower than by G₀W₀ in our tests."], "structure": {"cell": {"a": 4.934, "b": 5.914, "c": 6.817, "alpha": 107.62, "beta": 89.86, "gamma": 95.22}, "sites": [["C", "2i", 0.189, 0.2569, 0.0083], ["C", "2i", 0.2034, 0.3532, 0.6196], ["H", "2i", -0.032, 0.2562, 0.0056], ["H", "2i", -0.0147, 0.3667, 0.6348], ["H", "2i", 0.2556, 0.1501, 0.1015], ["H", "2i", 0.2605, 0.2989, 0.4591], ["H", "2i", 0.3231, 0.5151, 0.7097], ["H", "2i", 0.2875, 0.4384, 0.0573], ["O", "2i", 0.3714, 0.8727, 0.2581], ["Se", "2i", 0.2864, 0.0971, 0.7267]], "relaxed_in": "r²SCAN+rVV10", "starting_structure": "a measured one from the Crystallography Open Database"}, "values": {"refractive_index_at_long_wavelengths": 1.72, "electronic_permittivity": 2.97, "refractive_index_at_589_nm": 1.75, "refractive_index_at_589_nm_by_polarisation": {"at 38° from b": 1.66, "at 10° from c": 1.77, "at 26° from a": 1.82}, "birefringence_at_long_wavelengths": 0.143, "birefringence_at_589_nm": 0.155, "abbe_number": 41, "onset_of_direct_absorption_at_1_per_μm_eV": 5.4, "onset_above_band_gap_eV": 0.25, "onset_of_direct_absorption_at_10_per_μm_eV": 5.86, "direct_absorption_at_589_nm_per_μm": 0, "efficiency_of_an_ideal_solar_cell_0.5_μm_thick_by_direct_absorption_percent": 0.0}, "ground_state": {"method": "r²SCAN+rVV10", "program": "dft", "energy_above_hull_meV_per_atom": 243, "magnetic_order": "none"}, "notes_on_the_results": {"notes": ["Every transition is moved up by 1.06 eV, which makes the least direct gap 5.22 eV, as in HSE06. The band gap in HSE06 is 5.15 eV, and without phonons nothing is absorbed between the two.", "The transition across r²SCAN+rVV10's least direct gap, at the zone-boundary point k = (0.5, −0.5, 0), is weak: its Kane energy 2|p|²/m is 0.23 eV, as a mean over polarisations. The first transition at that point whose mean Kane energy is 1 eV or more lies 0.91 eV higher.", "Some polarisation reaches 1 per μm at 5.25 eV, and at 5.66 eV all of them do, a spread of 0.41 eV. The first polarisation lies at 13° from c and the last at 44° from b, 80° apart.", "Up to 12 eV, the mean ε₂, smoothed by 0.1 eV, has peaks of 2.0 at 7.2 eV, 2.8 at 8.7 eV, 4.2 at 9.8 eV and 4.0 at 11.0 eV.", "The remaining notes are on the crystal's structure and ground state.", "Its volume ends 6% smaller than in the measured structure from which it began. The calculation leaves out thermal and zero-point expansion."]}, "run_times": {"this_property": ["HSE06 single point with band energies (20 atoms, 36 k-points, bands at 8 k-points): 21 s on 16 vCPUs (Intel Xeon).", "r²SCAN+rVV10 single point with independent-particle optics (20 atoms, 96 k-points, 84 bands, k·p interpolation between the k-points): 19 s on 16 vCPUs (Intel Xeon).", "r²SCAN+rVV10 single point with independent-particle optics (20 atoms, 96 k-points, 1 k-point for the optics, 31 empty bands): 12 s on 16 vCPUs (Intel Xeon).", "Together these used 14 vCPU-minutes."]}}